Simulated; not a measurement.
{"formula": "Sc6ZnSb2", "space_group": "P-62m", "property": "Mössbauer parameters", "of": {"nucleus": "121Sb"}, "method": {"name": "r²SCAN", "program": "dft", "known_error": "In our tests its isomer shifts missed 16 measured ones by 0.5 mm/s on average, and its quadrupole couplings missed 83 measured ones of various elements, three of them Sb's, by 10% in the median."}, "notes": ["The parameters are for atoms at rest. Velocities are for the γ ray of 37.13 keV. The coupling is eQVzz, for the ground level's tabulated quadrupole moment Q of −543 mb (Stone, IAEA, INDC(NDS)-0833, 2021).", "The hyperfine field rests on the calculated magnetic order, leaves out its orbital and dipolar parts, and isn't given as a value. At Sb in Pd₂MnSb it was 15% too large (Phys. Rev. C 13, OSTI 7362589).", "The isomer shift is against InSb, from the density at the nucleus by a straight line that is fitted to the measured shifts of 16 sites. In our tests that line put InSb itself at +0.47 mm/s, and not at zero. How well it ranks similar crystals hasn't been tested.", "Spin–orbit coupling is left out, which can move the gradients at and beside Sb. In our tests it moved some heavy elements' by next to nothing, and Bi's in Bi₂Se₃ by over half.", "The gradients are those of the magnetic state, whose order, uneven filling of the orbitals or slight distortion can give a site a gradient or an asymmetry that the structure's symmetry forbids.", "The remaining notes are on the crystal's structure and ground state.", "r²SCAN can give a metal moments that are too large, or that the real one lacks, and can choose the wrong order."], "values": {"sites": {"Sb": {"isomer_shift_mm_per_s": 1.86, "quadrupole_coupling_mm_per_s": -0.54, "Vzz_1e21_V_per_m2": 1.22, "asymmetry": 0, "Vzz_axis": "along c", "contact_hyperfine_field_T": null}}}, "structure": {"cell": {"a": 7.624, "c": 4.086}, "sites": [["Sc", "3f", 0.4059, 0, 0], ["Sc", "3g", 0.7598, 0, 0.5], ["Zn", "1a", 0, 0, 0], ["Sb", "2d", "1/3", "2/3", 0.5]], "relaxed_in": "r²SCAN", "starting_structure": "a calculated one from the Alexandria database"}, "ground_state": {"method": "r²SCAN", "program": "dft", "energy_above_hull_meV_per_atom": 22, "magnetic_order": "ferromagnetic"}, "notes_on_the_results": {"notes": ["At Sb the calculation gives a contact hyperfine field of −5.0 T, counted as positive along the crystal's net spin moment.", "By Löwdin's projections, Sb's valence shell holds 1.57 s and 4.17 p electrons, of which the p orbital along the axis of Vzz holds 1.38 electrons, and the two across it 1.39 each on average. These counts move charge from anions to cations, so they compare only between sites with like neighbours, and to about 0.03 electron. In our tests an imbalance of under 0.2 electron followed the gradient poorly. In a few test crystals an s electron was worth about −19 mm/s of shift, and a p electron +1."]}, "run_times": {"this_property": ["r²SCAN single point with electric field gradients, 2 runs (9 atoms, spin-polarised): 98 s (1,296 k-points) and 2.7 min (2,420 k-points) on 16 vCPUs (AMD EPYC).", "r²SCAN single point (9 atoms, 576 k-points, spin-polarised): 4.2 min on 4 vCPUs (AMD EPYC).", "Together these used 86 vCPU-minutes."]}}